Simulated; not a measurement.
{"formula": "Zr4CO", "space_group": "Pnc2", "property": "Bader charges", "method": {"name": "r²SCAN, with Bader's analysis of the density", "program": "our DFT code", "known_error": "In our tests on over 100 crystals, our DFT code's and VASP's mean charges of an element differed by 0.01 e in the median, and by about 0.3 e at most, in perchlorates, where our DFT code's match a calculation with all the electrons."}, "notes": ["Sites are numbered by element in the order of the structure's list, and are given only where an element's atoms differ by 0.05 e or more.", "A Bader charge is not an oxidation state: in a salt it's usually smaller, and in an alloy it also counts how the atoms share the space.", "Our own script averages the atoms' charges, and gives any maximum of the density on a bond between two like atoms of a non-metal or metalloid to those atoms.", "Electrons between the atoms, as in an electride, count as an atom's unless the density has a maximum there."], "values": {"mean_charges_e": {"Zr": 0.95, "C": -2.31, "O": -1.5}, "charges_of_unlike_sites_e": {"Zr1": 1.06, "Zr2": 0.84}, "mean_basin_volumes_Å3": {"Zr": 18.2, "C": 15.0, "O": 10.8}}, "structure": {"cell": {"a": 5.736, "b": 5.285, "c": 6.51}, "sites": [["Zr", "4c", 0.169, 0.2453, 0], ["Zr", "4c", 0.3326, 0.7394, 0.2467], ["C", "2a", 0, 0, 0.7512], ["O", "2b", 0.5, 0, 0.9992]], "relaxed_in": "r²SCAN", "starting_structure": "a calculated one from the Alexandria database"}, "ground_state": {"method": "r²SCAN", "program": "our DFT code", "energy_above_hull_meV_per_atom": 70, "magnetic_order": "none"}, "run_times": {"this_property": ["Our DFT code, r²SCAN single point with Bader charges (12 atoms, 480 k-points): 24 s on 16 vCPUs (Intel Xeon)."]}}